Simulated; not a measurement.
{"material": "rutile TiO₂, as a (101) film strained 25% of the way to the lattice of RuO₂", "wanted": "its permittivity, soft modes and gap, as a capacitor's dielectric", "series": ["rutile TiO₂, as a (hkl) film strained 25% of the way to the lattice of RuO₂: the film's plane changes", "rutile TiO₂, as a (101) film strained 25% of the way to the lattice of an electrode: the electrode changes", "rutile TiO₂, as a (101) film strained towards the lattice of RuO₂: the share of the misfit changes"], "method": "Plane-wave PAW DFT in VASP 6.6.1 (a patched build, r10), at 0 K and without spin, in a neutral periodic cell, Ti₈O₁₆. It has a cutoff of 600 eV, mostly the GW potentials, a correction for Pulay stress, and 16 k-points, moved a quarter of a step off Γ. The learned potential PET-MAD searched for distortions from 33 shaken starts, and PBEsol relaxed its lowest minimum. Each functional relaxed the atoms and the lattice itself, and went on downhill wherever a vibration at Γ was unstable, alone or with a strain, whose stiffness was taken from the learned potential. So only distortions with this cell's period were tried. The film is a bulk cell with no surfaces, which can stretch and shear out of its plane. Its strain is counted from the stress-free cell's lattice in the same functional, made tetragonal at its own volume, and is positive in tension. The electrode gives only its lattice, which is relaxed in that functional without spin. The misfit is between the two crystals' lattices, each averaged to its ideal phase's symmetry. Force constants are by central differences: along all 69 directions in PBEsol, and along the soft and polar ones (13 in r²SCAN+rVV10 and 13 in the LDA) in the others, with PBEsol's between the rest. Optical permittivities and Born charges are by perturbation theory, which VASP doesn't have for meta-GGAs. So each permittivity that is labelled r²SCAN+rVV10 has that functional's structure and forces, but PBEsol's optical part and Born charges on that structure. For fields of 1 MV/cm, the atoms are relaxed at fixed strain under the field's forces on their zero-field Born charges, with the symmetry that the field leaves. Gaps are on a finer mesh through Γ. A hybrid's is for the r²SCAN+rVV10 structure, as PBEsol's gap there plus the hybrid's change from it on a coarse mesh. The dielectric-dependent hybrid is PBE0 with its share of exact exchange set to 1 over PBEsol's mean optical permittivity there.", "definitions": "Permittivities are relative and at fixed strain, for one domain with classical ions at 0 K, and have no part from moving walls, hopping defects or carriers. a, b and c are the conventional axes of the ideal rutile structure, as this cell deforms them. Where it shears them, values along a, b and c are along the three perpendicular directions that lie nearest to them. A mean is a third of the trace. A numerical range is for every force constant being 0.1 eV/Å² stiffer or softer, and a permittivity is given as over a value where a direction that carries a dipole is too flat to resolve. The permittivity between two fields is the change in electric displacement over the change in field, each applied to the relaxed cell. An axis's soft mode is the lowest transverse vibration that gives at least a tenth of the ions' permittivity along it, or else the one that gives most. Where several give about a tenth, a slight change in the forces can change which that is. Even with no strain, a film's plane can split equal vibrations, and so their share. A negative frequency is an imaginary one. A polar distortion is one that allows a polarisation which the ions on their ideal sites wouldn't, and may be only a dopant's off-centring. Shifts are from the nearest ideal sites, less the anions' mean shift. Their polarisation has no part from the electrons, and includes that of the atoms that move around a dopant or vacancy, which isn't ferroelectricity. Space groups hold within 0.012 Å, and coordinations are Hoppe's effective ones. A cell's framework is the bonds of the cations on Ti's sites, up to 1.3 times each one's mean length. The cell counts as its phase while it keeps most of the ideal framework's bonds, gains few others, and keeps roughly its shape, so it may be tilted, distorted, or rebuilt around a dopant.", "known_errors": ["Against measurements, where the first method is judged by marks that were set beforehand. In these checks alone, a cell with any polar distortion counts as having a 1/ε of 0, since none of the measured crystals is ferroelectric.", "1/ε of rutile, anatase, SnO₂ and GeO₂ at room temperature, in r²SCAN+rVV10, PBEsol and the LDA: 7 values are off by a mean 27%, 31% and 21%, or with signs −23%, −31% and −19% (mark 20%). That misses.", "1/ε of rutile, titanates and BaZrO₃ under 50 K, in r²SCAN+rVV10, PBEsol and the LDA: 6 values are off by a mean 32%, 49% and 31%, or with signs −27%, −49% and −2.7% (mark 20%). That misses.", "1/ε between undoped oxides or their axes, in r²SCAN+rVV10, PBEsol and the LDA: 20 changes are off by 23%, 24% and 26% of their mean size (mark 50%); the sign is right in 20, 20 and 20 of 20 (mark 80%). That passes. Scored again afterwards, with each polar cell's own permittivity: 20 changes are off by 24%, 26% and 26% of their mean size; the sign is right in 20, 19 and 20 of 20.", "Anatase's soft mode under strain, with no measurement on strained rutile, in r²SCAN+rVV10, PBEsol and the LDA: 3 changes are off by 113%, 121% and 62% of their mean size (mark 50%); the sign is right in 3, 3 and 3 of 3 (mark 100%). That misses.", "SrTiO₃'s permittivity between ±1 MV/cm at room temperature, from a fit that is probably extrapolated, and which of two directions in rutile a field lowers more, in r²SCAN+rVV10, PBEsol and the LDA: 1 value is off by 39%, 54% and 17%, or with signs 39%, 54% and 17% (mark 30%); the sign is right in 1, 1 and 1 of 1 (mark 100%). That misses.", "Undoped oxides' soft modes at room temperature, in r²SCAN+rVV10, PBEsol and the LDA: 11 values are off by a mean 17%, 27% and 15%, or with signs −14%, −27% and −9% (mark 15%). That misses.", "Lattice constants from rutile to RuO₂, IrO₂ and SnO₂, in r²SCAN+rVV10, PBEsol and the LDA: 6 changes are off by 10%, 17% and 16% of their mean size (mark 20%); the sign is right in 6, 6 and 6 of 6 (mark 100%). That passes.", "Undoped oxides' lattice constants at room temperature, in r²SCAN+rVV10, PBEsol and the LDA: 12 values are off by a mean 0.2%, 0.3% and 1.2%, or with signs −0.2%, −0.3% and −1.2% (mark 0.5%). That passes.", "Undoped oxides' optical permittivity, which for the first method is PBEsol's on its structure, in r²SCAN+rVV10, PBEsol and the LDA: 7 values are off by a mean 15%, 16% and 15%, or with signs 15%, 16% and 15% (mark 10%). That misses.", "Undoped oxides' gaps, mostly optical ones, in HSE06, the dielectric-dependent hybrid, r²SCAN+rVV10, PBEsol and the LDA: 18 values are off by a mean 8%, 6%, 29%, 42% and 40%, or with signs −2.6%, 3.0%, −29%, −42% and −40% (mark 10%); 11 changes are off by 38%, 20%, 38%, 48% and 43% of their mean size (mark 50%); the sign is right in 10, 11, 10, 9 and 10 of 11 (mark 80%). That passes.", "Undoped rutile TiO₂ is much too soft here. Its permittivity in r²SCAN+rVV10 is about 270 along a and 440 along c, against a measured 90 and 167 at room temperature, and 115 and 251 at 4 K (Samara and Peercy). So it probably turns polar too readily with strain or dopants. In PBEsol even the stress-free crystal distorts, by its vibration at (½, ½, ¼), which the real one doesn't.", "A ferroelectric cell's permittivity is that of one frozen domain. So a dopant or strain that makes it more polar can lower it here, and yet raise it at room temperature, by bringing the Curie point nearer. No such permittivity has a check against measurements.", "A finer k-mesh moved a soft mode's force constant by up to 0.1 eV/Å² in rutile, anatase and SrTiO₃, which is about 3% of a permittivity of 100, and 30% of one of 1,000. Equivalent axes can differ by as much. Four cases were repeated whole on finer meshes, which moved their gaps by under 1%.", "In the first 63 repeats in Quantum ESPRESSO, with other potentials, PBEsol's 1/ε differed by a median 3%. Soft crystals differed more: KTaO₃'s permittivity was about 330 here and 2,500 there, and BaO's 109 and 75.", "The learned potential slightly favours polar forms. Of the first 135 cells that were searched again from another seed, two ended lower, by 1 and 4 meV per formula unit. "], "doubts": ["Some of these results are doubtful; see the notes after them."], "static_permittivity_normal_to_the_film": {"r²SCAN+rVV10": 361, "LDA": 278}, "static_permittivity_along_a_b_c": {"r²SCAN+rVV10": [255, 226, 380], "LDA": [192, 172, 296]}, "mean_static_permittivity": {"r²SCAN+rVV10": 287, "LDA": 220}, "principal_static_permittivities": {"r²SCAN+rVV10": [226, 251, 383], "LDA": [172, 190, 298]}, "optical_permittivity_along_a_b_c": {"LDA": [7.49, 7.43, 8.85]}, "normal to the film": {"static_permittivity's_numerical_range": {"r²SCAN+rVV10": [337, 390], "LDA": [263, 294]}, "permittivity_between_fields_of_±1_MV_per_cm": {"r²SCAN+rVV10": 265, "LDA": 231}, "polarisation_gained_in_each_field_uC_per_cm2": {"r²SCAN+rVV10": [23.39, 23.39], "LDA": [20.39, 20.39]}, "energy_stored_in_each_field_J_per_cm3": {"r²SCAN+rVV10": [10.12, 10.12], "LDA": [9.28, 9.28]}}, "soft_mode_along_a_b_c_per_cm": {"r²SCAN+rVV10": [111, 121, 111], "LDA": [128, 138, 128]}, "its_share_of_the_ions'_permittivity": {"r²SCAN+rVV10": [0.49, 0.98, 0.57], "LDA": [0.52, 0.96, 0.52]}, "gap_eV": {"r²SCAN+rVV10": 2.21, "LDA": 1.84, "HSE06": 3.41, "dielectric-dependent hybrid": 3.01}, "dielectric-dependent_hybrid's_share_of_exact_exchange": 0.127, "space_group": {"r²SCAN+rVV10": "P2_1/c", "PBEsol": "P2_1/c", "LDA": "P2_1/c"}, "a_b_c_A": {"r²SCAN+rVV10": [4.59, 4.554, 2.954], "LDA": [4.558, 4.521, 2.922]}, "angles_deg": {"r²SCAN+rVV10": [90.0, 89.8, 90.0], "LDA": [90.0, 89.7, 90.0]}, "volume_per_formula_unit_A3": {"r²SCAN+rVV10": 30.87, "LDA": 30.11}, "mean_polar_shift_of_Ti_along_a_b_c_A": {"r²SCAN+rVV10": [0.0, 0.0, 0.0], "LDA": [0.0, 0.0, 0.0]}, "as_a_film": {"normal_along_a_b_c": [0.54, 0.0, 0.84], "electrode's_a_c_A": {"r²SCAN+rVV10": [4.466, 3.106], "LDA": [4.43, 3.077]}, "strain_of_a_c_that_sets_the_plane_percent": {"r²SCAN+rVV10": [-0.64, 1.32], "LDA": [-0.67, 1.35]}, "mean_stress_in_the_plane_GPa": {"r²SCAN+rVV10": -1.3, "LDA": -1.4}, "energy_over_the_stress-free_cell_meV_per_formula_unit": {"r²SCAN+rVV10": 1.0, "LDA": 0.9}}, "what_explains_them_in_r²SCAN+rVV10": {"by_element": {"Ti": {"mean_bond_A": 1.952, "shortest_bond_A": 1.944, "coordination": 6.0, "largest_shift_A": 0.0}, "O": {"largest_shift_A": 0.01}}, "framework's_bonds": {"ideal": 48, "lost": 0, "new": 0}, "valence_edge": {"over_the_mean_potential_at_the_oxygen_cores_eV": 122.79, "elements'_shares": {"O": 0.97}}, "conduction_edge": {"over_the_mean_potential_at_the_oxygen_cores_eV": 125.01, "elements'_shares": {"Ti": 0.96}}}, "changes": {"from": "rutile TiO₂, as a (101) film at 0% biaxial strain", "1000 over the static permittivity normal to the film": {"r²SCAN+rVV10": 0.2, "LDA": 0.2, "methods_agree_on_the_sign": "too close to tell"}, "1000 over the mean static permittivity": {"r²SCAN+rVV10": 0.4, "LDA": 0.4, "methods_agree_on_the_sign": "no"}, "the permittivity between fields of ±1 MV/cm normal to the film": {"r²SCAN+rVV10": -8.0, "LDA": -7.0, "methods_agree_on_the_sign": "yes"}, "the gap, in eV": {"r²SCAN+rVV10": 0.0, "LDA": 0.0, "HSE06": 0.01, "dielectric-dependent hybrid": 0.01, "methods_agree_on_the_sign": "too close to tell"}}, "r²SCAN+rVV10_structure": {"cell_A": [[4.589, 4.554, -0.036], [4.589, -4.554, -0.036], [-4.66, 0.0, -5.871]], "fractional_positions": {"Ti": "0.3750 0.8750 0.7500; 0.1250 0.6250 0.2500; 0.8750 0.3750 0.7500; 0.2500 0.2500 0.5000; 0.6250 0.1250 0.2500; 0.0000 0.0000 0.0000; 0.7500 0.7500 0.5000; 0.5000 0.5000 0.0000", "O": "0.3768 0.1791 0.7497; 0.3732 0.5709 0.7503; 0.0541 0.7518 0.4997; 0.4459 0.7482 0.5003; 0.1232 0.3209 0.2503; 0.1268 0.9291 0.2497; 0.1959 0.4982 0.0003; 0.8732 0.0709 0.7503; 0.8768 0.6791 0.7497; 0.5541 0.2518 0.4997; 0.9459 0.2482 0.5003; 0.6268 0.4291 0.2497; 0.3041 0.0018 0.9997; 0.6959 0.9982 0.0003; 0.6232 0.8209 0.2503; 0.8041 0.5018 0.9997"}}, "notes_on_the_results": {"doubts": ["The functionals differ more than twofold on the static permittivity normal to the film.", "In PBEsol a vibration is so flat that the space group, and the directions of any tilts or polarisation, aren't settled."]}, "run_times": ["a search with the learned potential PET-MAD, 3 runs (12 to 24 atoms): 31 to 80 s each on 16 vCPUs (AMD EPYC).", "PBEsol relaxation in VASP, 7 runs (12 to 24 atoms): 145 to 577 s each on 16 vCPUs (AMD EPYC, Intel Xeon).", "PBEsol forces on displaced atoms in VASP, 10 runs (24 atoms): 512 to 931 s each on 16 vCPUs (AMD EPYC, Intel Xeon).", "r²SCAN+rVV10 relaxation in VASP, 3 runs (12 to 24 atoms): 871 to 1,492 s each on 16 vCPUs (AMD EPYC).", "PBEsol permittivity and Born charges by perturbation theory in VASP, 3 runs (24 atoms): 953 to 1,226 s each on 16 vCPUs (AMD EPYC).", "r²SCAN+rVV10 forces on displaced atoms in VASP, 5 runs (24 atoms): 662 to 799 s each on 16 vCPUs (AMD EPYC, Intel Xeon).", "r²SCAN+rVV10 relaxation under constant forces in VASP, 2 runs (24 atoms): 890 to 1,718 s each on 16 vCPUs (AMD EPYC).", "r²SCAN+rVV10 levels on a fine mesh in VASP (24 atoms): 442 s on 16 vCPUs (AMD EPYC).", "PBEsol relaxation under constant forces in VASP (24 atoms): 425 s on 16 vCPUs (Intel Xeon).", "PBEsol levels on a fine mesh in VASP, 3 runs (24 atoms): 295 to 334 s each on 16 vCPUs (AMD EPYC).", "LDA relaxation in VASP, 3 runs (12 to 24 atoms): 195 to 877 s each on 16 vCPUs (AMD EPYC, Intel Xeon).", "LDA forces on displaced atoms in VASP, 2 runs (24 atoms): 286 to 480 s each on 16 vCPUs (Intel Xeon).", "LDA permittivity and Born charges by perturbation theory in VASP (24 atoms): 891 s on 16 vCPUs (Intel Xeon).", "LDA relaxation under constant forces in VASP (24 atoms): 289 s on 16 vCPUs (AMD EPYC).", "LDA levels on a fine mesh in VASP (24 atoms): 137 s on 16 vCPUs (Intel Xeon).", "HSE06 single point in VASP, 2 runs (24 atoms): 639 to 667 s each on 32 vCPUs (AMD EPYC).", "dielectric-dependent hybrid single point in VASP (24 atoms): 550 s on 32 vCPUs (AMD EPYC)."]}